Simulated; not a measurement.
{"property": "hyperfine couplings of a paramagnetic defect, as ESR and ENDOR would see them", "host": "wurtzite GaN", "formula": "GaN", "defect": "Na on a site of Ga", "symbol": "Na_Ga", "charge": 0, "spin_S": "1", "method": "Every coupling is calculated by DFT, and not measured, in the plane-wave PAW program VASP 6.6.1 (a patched build), with the tensors as in Szász, Hornos, Marsman and Gali (Phys. Rev. B 88, 075202). Each is under its method's name: the screened hybrid HSE06; DD-PBE0, an unscreened hybrid with a share of 1/ε∞ = 0.184 of exact exchange (with ε∞ from r²SCAN in our DFT code); the meta-GGA r²SCAN; or the GGA PBEsol. With less exact exchange a trapped carrier tends to spread further. The cell has 156 sites, on r²SCAN's lattice from our DFT code, with the Γ point alone, a cutoff of 405 eV and the PAW files Ga_d_GW, N and Na_pv. The starting structure and the spin came from an earlier search over sites, shapes and spins, in r²SCAN and HSE06 in our DFT code. HSE06 relaxed it at that spin, aiming at forces under 0.05 eV/Å. Each method was then made self-consistent at that one structure and spin, from HSE06's orbitals. To show the one k-point's error, which is probably smaller in the hybrids, PBEsol was also run on a 2×2×2 Monkhorst–Pack mesh. The contact term includes VASP's perturbative term for the core's polarisation at N, which VASP finds with a GGA's potential in every method. It leaves out the frozen core's polarisation at Ga and Na. No zero-field splitting is given, since this method can't give one for spins on heavier atoms or on separate anions. The calculation is scalar-relativistic, with no spin–orbit coupling, and so has no g shift and no orbital term. It has no vibrations either. Nuclear spins, moments and abundances are from EasySpin's table, after Stone (IAEA INDC(NDS)-0658 and 0650).", "lab_check": "For nuclei other than transition-metal guests' own, the method passed its check against 73 measured couplings of 45 centres: HSE06's median error in a coupling's size was 7%, with 65 within 30%. DD-PBE0's was 7%, r²SCAN's 10% and PBEsol's 19%. HSE06's median error in 16 measured quadrupole couplings' sizes was 8%, and 58 of 71 centres had the point group of their source's model. Signs weren't checked, and many of the measured values were read from abstracts or from others' tables. Another 8 measured centres have no finished calculation.", "known_error": "In tests in HSE06 on a few centres, the largest coupling of the atom with the most spin changed by up to 7% in a cell twice as large (5 centres, in SiC, AlN, Si₃N₄ and HfO₂), by up to 3% with a higher cutoff and finer grids (9 centres), and by under 1% when relaxed further (10). In the first two of those tests, weaker couplings changed by up to 11% and 6%. All of those were at the Γ point. For five more centres in smaller cells of InGaZnO₄, In₂O₃ and ZnO, three of them at a mean-value point, the higher cutoff and finer grids changed none by over 4%. In narrower gaps the spin reaches further, and the errors are larger: for Se⁺ in Si, in PBEsol, 512 sites on a mesh changed the nearest Si's coupling by about 20%, and a weaker one by over a factor of two. Each PAW file was tested on a few small radicals or free ions, against all-electron X2C in PySCF in the same functional, with the coupling's operator by our own code. Each isotope below has VASP's error in a for the worst test with s-like spin, and for the worst with pure p or d spin, whose a comes from polarisation alone, where there was such a test. Those errors are percentages of the all-electron HSE06 value, and a positive one lies on the side away from zero. With p or d spin, much of r²SCAN's and PBEsol's difference from HSE06 in a is this error in the core's treatment, so b and the atoms' spins compare the functionals more fairly. The field gradients weren't tested in that way. Quadrupole couplings of B, Zn, Ga, Ge and In may be somewhat off. Searching 47 defects again, with three times the random moves, found a state that was over 0.1 eV lower at 5 of their 154 stable charges (3%), all in oxides.", "definitions": "Couplings are for H = S·A·I, with the state's whole spin S, and include the sign of the isotope's magnetic moment. The isotropic part a is the contact term. The axial part b is half of the dipolar principal value of largest size, so an axial tensor has a + 2b along its axis and a − b across it. At g = 2, 28.0 MHz splits a line by 1 mT. Vzz is the electric field gradient's principal value of largest size, and η is |Vxx − Vyy|/|Vzz|. In the methods other than HSE06, b and Vzz are from the principal values whose axes lie nearest to HSE06's. An atom's spin is the net spin, in electrons, of all the space that is nearer to it than to any other atom, so a vacancy's is shared among its neighbours. The parts by angular momentum are those within its PAW sphere, which misses much of a diffuse orbital and can take in some of a neighbour's. Places are in Å from the defect's middle. They and the axes are in the Cartesian frame of the primitive cell below. A small v is a vacancy.", "structure_in_HSE06": {"in_words": "One Na lies on a 4-fold site of Ga, with 4 N at 2.18 to 2.25 Å.", "atoms_as_element_x_y_z_spin": ["Na 0.00 0.00 0.00 0.05", "N 0.00 2.08 -0.64 0.06", "N 0.00 0.03 2.20 0.06", "N 1.88 -1.04 -0.67 0.78", "N -1.88 -1.03 -0.67 0.78"]}, "spin_on_all_atoms_by_element": {"HSE06": {"Ga": -0.04, "N": 1.99, "Na": 0.05}, "DD-PBE0": {"Ga": -0.04, "N": 1.99, "Na": 0.05}, "r²SCAN": {"Ga": -0.05, "N": 2.01, "Na": 0.04}, "PBEsol": {"Ga": 0.0, "N": 1.96, "Na": 0.04}, "PBEsol on the mesh": {"Ga": 0.0, "N": 1.96, "Na": 0.04}}, "isotopes": {"²³Na": {"I": "3/2", "γ/2π_MHz/T": 11.269, "Q_barn": 0.104, "natural_abundance_percent": 100.0, "tests_on_radicals": {"with s-like spin": {"all_electron_a_in_HSE06_MHz": 877, "VASP's_error_percent": {"HSE06": -3, "r²SCAN": -13, "PBEsol": -3}}}}, "⁶⁹Ga": {"I": "3/2", "γ/2π_MHz/T": 10.248, "Q_barn": 0.171, "natural_abundance_percent": 60.108, "tests_on_radicals": {"with s-like spin": {"all_electron_a_in_HSE06_MHz": 1783, "VASP's_error_percent": {"HSE06": -1, "r²SCAN": -3, "PBEsol": 0}}, "with pure p spin": {"all_electron_a_in_HSE06_MHz": -310, "VASP's_error_percent": {"HSE06": 22, "r²SCAN": 31, "PBEsol": 5}}, "VASP's_error_in_b_in_HSE06_percent": -2}}, "¹⁴N": {"I": "1", "γ/2π_MHz/T": 3.078, "Q_barn": 0.02044, "natural_abundance_percent": 99.632, "tests_on_radicals": {"with s-like spin": {"all_electron_a_in_HSE06_MHz": 127, "VASP's_error_percent": {"HSE06": 2, "r²SCAN": 13, "PBEsol": 5}}, "with pure p spin": {"all_electron_a_in_HSE06_MHz": 26.2, "VASP's_error_percent": {"HSE06": 6, "r²SCAN": 67, "PBEsol": 22}}, "VASP's_error_in_b_in_HSE06_percent": 3}}}, "about_the_shells": "No symmetry was imposed on the runs. The approximate point group has those of the crystal's operations that keep the nearby atoms within 0.07 Å (0.2 Å in a flexible network, if its bonds match), and the main spins and their couplings within 15%, in HSE06 or on a mesh if one was run. Spins and tensors are averaged over it, since the supercell and its k-point often have less symmetry than the defect. Where they split like nuclei by more than that, the group found is too low. A shell is the nuclei of one element that lie about as far from the defect's middle and whose principal values match within about 5% of the largest, by symmetry or by chance. Its values are their mean, and its place, neighbours and axis are those of one of them. Only the defect's own atoms, those with the most spin and the most strongly coupled are given, and none that lies nearly as close to the defect's image in the next cell. The values are for one frozen structure, whose spin can be gathered on fewer atoms than ESR finds. A real centre that hops or tunnels between like distortions shows their average, and one on another of the host's sites may differ.", "approximate_point_group": "Cs", "shells": [{"nucleus": "²³Na", "count": 1, "role": "the defect's own", "place_Å": "0.00 0.00 0.00", "from_the_nearest_atom_with_the_most_spin_Å": 2.25, "neighbours": "4 N at 2.18 to 2.25 Å", "spin_on_each_atom": {"HSE06": 0.051, "DD-PBE0": 0.047, "r²SCAN": 0.043, "PBEsol": 0.038, "PBEsol on the mesh": 0.041}, "spin_in_its_sphere_in_HSE06": {"s": -0.002, "p": 0.018}, "isotropic_a_MHz": {"HSE06": -8.26, "DD-PBE0": -15.8, "r²SCAN": -19.5, "PBEsol": -16.0, "PBEsol on the mesh": -17.1}, "axial_b_MHz": {"HSE06": -5.46, "DD-PBE0": -5.42, "r²SCAN": -5.18, "PBEsol": -4.31, "PBEsol on the mesh": -4.23}, "principal_values_in_HSE06_MHz": [-19.2, -5.36, -0.24], "axis_of_b_in_HSE06": "0.00 -0.55 0.84", "quadrupole_coupling_eQVzz/h_MHz": {"HSE06": -5.65, "DD-PBE0": -5.38, "r²SCAN": -4.76, "PBEsol": -3.59, "PBEsol on the mesh": -3.53}, "η_in_HSE06": 0.6}, {"nucleus": "⁶⁹Ga", "count": 2, "place_Å": "1.61 -2.79 0.11", "from_the_nearest_atom_with_the_most_spin_Å": 1.94, "neighbours": "4 N at 1.93 to 1.94 Å", "spin_on_each_atom": {"HSE06": -0.007, "DD-PBE0": -0.006, "r²SCAN": -0.007, "PBEsol": -0.002, "PBEsol on the mesh": -0.002}, "spin_in_its_sphere_in_HSE06": {"s": -0.006, "p": -0.011, "d": 0.009}, "isotropic_a_MHz": {"HSE06": -52.0, "DD-PBE0": -49.4, "r²SCAN": -50.6, "PBEsol": -37.2, "PBEsol on the mesh": -36.3}, "axial_b_MHz": {"HSE06": 0.49, "DD-PBE0": 0.67, "r²SCAN": 0.78, "PBEsol": 1.03, "PBEsol on the mesh": 1.02}, "principal_values_in_HSE06_MHz": [-52.7, -52.2, -51.0], "axis_of_b_in_HSE06": "-0.59 0.81 0.04", "quadrupole_coupling_eQVzz/h_MHz": {"HSE06": 14.4, "DD-PBE0": 13.7, "r²SCAN": 12.4, "PBEsol": 10.1, "PBEsol on the mesh": 10.2}, "η_in_HSE06": 0.37}, {"nucleus": "¹⁴N", "count": 2, "role": "the one with the most spin in HSE06", "place_Å": "1.88 -1.04 -0.67", "neighbours": "3 Ga at 1.94 to 1.96 Å and 1 Na at 2.25 Å", "spin_on_each_atom": {"HSE06": 0.777, "DD-PBE0": 0.734, "r²SCAN": 0.682, "PBEsol": 0.513, "PBEsol on the mesh": 0.528}, "spin_in_its_sphere_in_HSE06": {"s": 0.019, "p": 0.511}, "isotropic_a_MHz": {"HSE06": 13.3, "DD-PBE0": 11.7, "r²SCAN": 22.7, "PBEsol": 7.1, "PBEsol on the mesh": 7.29}, "core's_part_of_a_in_HSE06_MHz": -18.6, "axial_b_MHz": {"HSE06": 18.2, "DD-PBE0": 17.3, "r²SCAN": 16.3, "PBEsol": 11.7, "PBEsol on the mesh": 12.1}, "principal_values_in_HSE06_MHz": [49.7, -5.04, -4.92], "axis_of_b_in_HSE06": "0.81 -0.49 -0.32", "quadrupole_coupling_eQVzz/h_MHz": {"HSE06": 4.09, "DD-PBE0": 3.71, "r²SCAN": 3.15, "PBEsol": 1.53, "PBEsol on the mesh": 1.69}, "η_in_HSE06": 0.03}, {"nucleus": "⁶⁹Ga", "count": 2, "place_Å": "3.26 0.09 0.11", "from_the_nearest_atom_with_the_most_spin_Å": 1.94, "neighbours": "4 N at 1.93 to 1.94 Å", "spin_on_each_atom": {"HSE06": -0.007, "DD-PBE0": -0.006, "r²SCAN": -0.008, "PBEsol": -0.002, "PBEsol on the mesh": -0.002}, "spin_in_its_sphere_in_HSE06": {"s": -0.006, "p": -0.012, "d": 0.009}, "isotropic_a_MHz": {"HSE06": -48.8, "DD-PBE0": -46.4, "r²SCAN": -47.4, "PBEsol": -35.5, "PBEsol on the mesh": -35.5}, "axial_b_MHz": {"HSE06": 0.45, "DD-PBE0": 0.59, "r²SCAN": 0.74, "PBEsol": 0.98, "PBEsol on the mesh": 0.96}, "principal_values_in_HSE06_MHz": [-49.5, -49.0, -47.9], "axis_of_b_in_HSE06": "0.93 -0.29 -0.23", "quadrupole_coupling_eQVzz/h_MHz": {"HSE06": 15.4, "DD-PBE0": 14.7, "r²SCAN": 13.3, "PBEsol": 11.1, "PBEsol on the mesh": 11.2}, "η_in_HSE06": 0.18}, {"nucleus": "⁶⁹Ga", "count": 2, "place_Å": "1.62 -0.88 -2.60", "from_the_nearest_atom_with_the_most_spin_Å": 1.96, "neighbours": "4 N at 1.93 to 1.96 Å", "spin_on_each_atom": {"HSE06": -0.004, "DD-PBE0": -0.004, "r²SCAN": -0.005, "PBEsol": 0.0, "PBEsol on the mesh": 0.0}, "spin_in_its_sphere_in_HSE06": {"s": -0.005, "p": -0.011, "d": 0.01}, "isotropic_a_MHz": {"HSE06": -46.3, "DD-PBE0": -44.3, "r²SCAN": -46.7, "PBEsol": -34.8, "PBEsol on the mesh": -34.8}, "axial_b_MHz": {"HSE06": 1.25, "DD-PBE0": 1.22, "r²SCAN": 1.1, "PBEsol": 1.2, "PBEsol on the mesh": 1.22}, "principal_values_in_HSE06_MHz": [-48.4, -46.7, -43.8], "axis_of_b_in_HSE06": "0.72 -0.38 0.58", "quadrupole_coupling_eQVzz/h_MHz": {"HSE06": 16.3, "DD-PBE0": 15.3, "r²SCAN": 13.7, "PBEsol": 10.5, "PBEsol on the mesh": 10.9}, "η_in_HSE06": 0.17}, {"nucleus": "⁶⁹Ga", "count": 1, "place_Å": "0.00 1.94 -2.50", "from_the_nearest_atom_with_the_most_spin_Å": 3.96, "neighbours": "4 N at 1.87 to 1.98 Å", "spin_on_each_atom": {"HSE06": -0.002, "DD-PBE0": -0.002, "r²SCAN": -0.002, "PBEsol": -0.001, "PBEsol on the mesh": 0.0}, "spin_in_its_sphere_in_HSE06": {"s": -0.001, "p": -0.002, "d": 0.001}, "isotropic_a_MHz": {"HSE06": -6.86, "DD-PBE0": -8.63, "r²SCAN": -13.4, "PBEsol": -14.6, "PBEsol on the mesh": -15.4}, "axial_b_MHz": {"HSE06": 0.14, "DD-PBE0": 0.12, "r²SCAN": 0.16, "PBEsol": -0.14, "PBEsol on the mesh": -0.14}, "principal_values_in_HSE06_MHz": [-7.02, -6.99, -6.58], "axis_of_b_in_HSE06": "0.00 0.82 -0.57", "quadrupole_coupling_eQVzz/h_MHz": {"HSE06": -18.7, "DD-PBE0": -18.2, "r²SCAN": -17.2, "PBEsol": -16.8, "PBEsol on the mesh": -16.2}, "η_in_HSE06": 0.51}, {"nucleus": "⁶⁹Ga", "count": 3, "place_Å": "0.00 1.86 2.66", "from_the_nearest_atom_with_the_most_spin_Å": 4.8, "neighbours": "4 N at 1.89 to 1.98 Å", "spin_on_each_atom": {"HSE06": 0.0, "DD-PBE0": 0.0, "r²SCAN": 0.0, "PBEsol": 0.002, "PBEsol on the mesh": 0.002}, "spin_in_its_sphere_in_HSE06": {"s": -0.001, "d": 0.001}, "isotropic_a_MHz": {"HSE06": -5.87, "DD-PBE0": -7.53, "r²SCAN": -11.6, "PBEsol": -12.4, "PBEsol on the mesh": -12.6}, "axial_b_MHz": {"HSE06": 0.33, "DD-PBE0": 0.43, "r²SCAN": 0.52, "PBEsol": 0.82, "PBEsol on the mesh": 0.76}, "principal_values_in_HSE06_MHz": [-6.36, -6.04, -5.2], "axis_of_b_in_HSE06": "0.00 0.98 0.20", "quadrupole_coupling_eQVzz/h_MHz": {"HSE06": -19.0, "DD-PBE0": -18.5, "r²SCAN": -17.7, "PBEsol": -17.1, "PBEsol on the mesh": -17.0}, "η_in_HSE06": 0.28}, {"nucleus": "¹⁴N", "count": 1, "place_Å": "0.00 2.08 -0.64", "from_the_nearest_atom_with_the_most_spin_Å": 3.64, "neighbours": "3 Ga at 1.87 to 1.88 Å and 1 Na at 2.18 Å", "spin_on_each_atom": {"HSE06": 0.058, "DD-PBE0": 0.079, "r²SCAN": 0.106, "PBEsol": 0.141, "PBEsol on the mesh": 0.155}, "spin_in_its_sphere_in_HSE06": {"s": 0.002, "p": 0.041}, "isotropic_a_MHz": {"HSE06": 1.82, "DD-PBE0": 1.94, "r²SCAN": 3.47, "PBEsol": 2.15, "PBEsol on the mesh": 2.39}, "core's_part_of_a_in_HSE06_MHz": -1.53, "axial_b_MHz": {"HSE06": 1.45, "DD-PBE0": 1.94, "r²SCAN": 2.55, "PBEsol": 3.15, "PBEsol on the mesh": 3.51}, "principal_values_in_HSE06_MHz": [4.72, 0.51, 0.25], "axis_of_b_in_HSE06": "0.00 0.99 -0.17", "quadrupole_coupling_eQVzz/h_MHz": {"HSE06": -2.08, "DD-PBE0": -1.92, "r²SCAN": -1.74, "PBEsol": -1.48, "PBEsol on the mesh": -1.26}, "η_in_HSE06": 0.04}], "agreement_between_methods": {"about": "Each is against HSE06. The overlap is 1 − Σ|s − s′|/Σ(|s| + |s′|) over all atoms, and is 1 where their spins are the same. The counts and the mean are over the shells above that have a principal value of 5 MHz or more in HSE06, and the mean is of the changes' sizes, in the principal value whose axis lies nearest to that of HSE06's largest.", "DD-PBE0": {"overlap_of_the_atoms'_spins": 0.96, "shells_with_the_same_sign_of_a": "7 of 7", "same_strongest_shell": true, "mean_change_in_the_largest_principal_value_percent": 16}, "r²SCAN": {"overlap_of_the_atoms'_spins": 0.9, "shells_with_the_same_sign_of_a": "7 of 7", "same_strongest_shell": false, "mean_change_in_the_largest_principal_value_percent": 37}, "PBEsol": {"overlap_of_the_atoms'_spins": 0.74, "shells_with_the_same_sign_of_a": "7 of 7", "same_strongest_shell": true, "mean_change_in_the_largest_principal_value_percent": 51}}, "host_crystal": {"space_group": "P6_3mc", "primitive_cell_Å": ["3.1839 0.0000 0.0000", "-1.5920 2.7574 0.0000", "0.0000 0.0000 5.1846"], "supercell_matrix": [[3, -1, 1], [-2, -3, 2], [1, -2, -2]], "nearest_image_Å": 12.6}, "run_times": ["a rough start in PBEsol or PBEsol+U, an HSE06 relaxation, and the couplings in HSE06 and then in the three other methods, and in PBEsol on a mesh, in VASP (156 atoms): 6,306 s on 32 vCPUs (AMD EPYC)."]}